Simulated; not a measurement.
{"fragment": "OH", "formula": "HO", "covered_by": "O*, 9 in the cell, or 8.9 a nm²", "face": "RhAl(110)", "about": "Part of a network of reactions for the thermal atomic layer deposition of RhAl on itself. The slab was cut from the crystal at rev-vdW-DF2's lattice (a = 2.990 Å), and is 6.4 Å thick, with its lowest 50% of atoms held and Al and Rh outermost. In rev-vdW-DF2 it had the lowest surface energy of 8 endings of 5 low-index faces that aren't polar, each in its smallest cell, at chemical potentials midway between those of the film's equilibria with its two neighbouring solids. In rev-vdW-DF2's tests of this slab with Cl, CO and an adatom, a finer k-mesh than the energies' moved an energy of adsorption by up to 0.04 eV (2.3%), a wider cell (where the site was the same) by 0.009 eV (0.5%), and more held layers by 0.06 eV (3.7%), where the percentages are of those energies' mean size.", "method": "Plane-wave PAW DFT in our DFT code. rev-vdW-DF2 made the structures and vibrations, from starts that learned potentials proposed, and r²SCAN+rVV10, optB88-vdW and RPBE are single points on those structures. optB88-vdW is close kin to rev-vdW-DF2, so their agreement shows little. RPBE has no dispersion, so it binds large fragments too weakly, to the slab and to each other. A star marks what is adsorbed. Energies are electronic, with no zero-point energy unless they say so. PET-MAD ran with D3 dispersion. The slab is Al32Rh32, with its lowest 32 atoms held, in a cell of 1.01 nm² by 22.5 Å, with a dipole correction. Its k-mesh is 2×2 shifted for structures and 3×3 for energies, which are extrapolated from a Gaussian smearing of 0.2 eV. Each energy had a search for lower electronic states. rev-vdW-DF2's also tested for a magnet, and the other methods have spin only where it found one. In a bond or a structure the slab's atoms are marked (s) and the layer's (l), and z is from the slab's highest atom under the layer alone. Atoms count as bonded within 1.22 times the sum of their covalent radii plus 0.1 Å, and hollows of different stacking aren't told apart. Wavenumbers are with the slab held still, so by the reduced mass the stretch of a bond to one of its atoms is too low, by up to about half where that atom is much the lighter. The layer is held still too, so the stretch of a heavy atom's bond to one of its light atoms can be several times too low. The layer's copies are spectators, and whatever the equation names is added to them. Every structure has that same count, which stay whole on the slab but are arranged anew, and its energy is taken against the layer alone, as its own search arranged it, which needn't be the lowest way. What is added can squeeze the spectators into the rest of a small cell, which can cost more than on a wide face at this coverage. Only a metal atom that is added, bare or in a complex, may bond to spectators, and not if one of its ligands is their like. Any other bond to one counts as another species, and so as another step. Whether such a layer would form, or last at a process's temperature, isn't tested here.", "the_layer_alone_in_rev-vdW-DF2": {"copies_by_their_bonds": {"O to 2 Al and 1 Rh": 8, "O to 2 Al": 1}, "it_rebuilds_the_face": "It moves atoms of the slab by up to about 1.4 Å."}, "known_errors": ["Against 9 binding energies of H, O and small molecules on Ru, Rh and Ir, derived from measurements, the mean absolute error was 0.33 eV (29% of the mean size) in rev-vdW-DF2, 0.49 (43%) in r²SCAN+rVV10, 0.33 (29%) in optB88-vdW and 0.29 (25%) in RPBE. In rev-vdW-DF2, all of them were too strong. RPBE's error is mostly that of NH₃ and two alkanes, which it binds too weakly or not at all. In rev-vdW-DF2, 7 differences between them of over 0.2 eV (0.61 on average) were 25% off, and 100% had the right sign. So rev-vdW-DF2 missed our pass mark (0.2 eV and 25%, with differences under 50% off and 85% right in sign). Trends between faces are barely tested. No measured case had a halogen, a precursor or a large ligand, or was on Mo or a compound.", "That check is of clean faces. Among spectators only two values were checked, water's binding among O on Ru and CO's barrier to burning among O on Rh (with 0.44 of a layer, against the measured 0.5), and the mean absolute error was 0.18 eV (20% of the mean size) in rev-vdW-DF2, 0.33 (37%) in r²SCAN+rVV10, 0.18 (21%) in optB88-vdW and 0.27 (30%) in RPBE. These are too few for a pass.", "A lower arrangement may exist. A fragment that is no step's reactant has seldom had such a start.", "Of 161 random states and tops on covered faces, a search twice as long from another seed found one lower by over 0.1 eV for 29 (18%), by 1.12 eV at most, and only a higher one for 25. It found one for 1 of the 2 that had none.", "In 14 random cases with no spin in the narrower cells, VASP's r²SCAN+rVV10 gave the saddles' heights over their two ends within 0.008 eV of this program's on average (1.0% of their mean size), and 0.04 eV at worst."], "search": "The learned potential PET-MAD relaxed 128 starts, and then 64 changes to the lowest. Another learned potential relaxed the lowest again. DFT relaxed 3 of the proposed structures.", "reaction": "H2O(g) → OH* + 0.5 H2(g)", "its_energy_eV": {"covered": {"rev-vdW-DF2": -0.99, "r²SCAN+rVV10": -1.28, "optB88-vdW": -1.09, "RPBE": -0.63, "range": "0.65 eV, 65% of their mean size (0.29 eV without RPBE)", "signs": "agree"}, "clean": {"rev-vdW-DF2": -0.68, "r²SCAN+rVV10": -0.76, "optB88-vdW": -0.76, "RPBE": -0.18}}, "rise_from_the_clean_face_eV": {"rev-vdW-DF2": -0.31, "r²SCAN+rVV10": -0.52, "optB88-vdW": -0.33, "RPBE": -0.45, "range": "0.21 eV, 52% of their mean size (0.21 eV without RPBE)", "signs": "agree"}, "in_rev-vdW-DF2": {"bonded": "O to 1 Al", "bonded_on_the_clean_face": "O to 2 Al and 1 Rh", "bonds_to_the_slab_Å": {"O1–Al(s)": [1.7]}, "own_bonds_Å": {"O1–H2": 0.96}, "bader_charge_e": -0.82, "bader_charges_e": {"O1": -1.39, "H2": 0.57}, "work_function_eV": {"the_layer_alone": 5.78, "with_it": 5.82}, "to_the_nearest_spectators_Å": ["O1–O(l) 2.86", "O1–O(l) 2.97", "O1–O(l) 3.02"], "structure_Å": "O1 0.00 0.00 2.18; H2 0.33 0.66 2.80; Al(s) 0.57 -0.27 0.60; O(l) -0.67 -1.18 -0.33; O(l) 1.02 1.22 -0.32; O(l) 2.04 -1.30 0.37"}, "notes_on_the_results": {"doubts": ["OH*, with the layer, moves an atom of the slab by about 1.95 Å, so it doesn't simply lie on the face as that was cut."]}, "run_times": ["a search for a fragment's layers with the learned potential PET-MAD (82 atoms): 1,553 s on 16 vCPUs (AMD EPYC).", "anneals by molecular dynamics, and relaxations with a learned potential, and not DFT (73 atoms): 100 s on one shared H100.", "relaxations with a learned potential, and not DFT, 2 runs (73 to 75 atoms): 2 s each on one shared H100.", "rev-vdW-DF2 relaxation of a slab in our DFT code, 8 runs (73 to 75 atoms): 47 to 145 s each on 16 vCPUs (AMD EPYC, Intel Xeon).", "rev-vdW-DF2 single point on a slab in our DFT code, with a search for lower electronic states, 3 runs (73 to 75 atoms): 23 to 214 s each on 16 vCPUs (AMD EPYC).", "a search for a fragment's poses with the learned potential PET-MAD (66 atoms): 44 s on 16 vCPUs (AMD EPYC).", "a search for a fragment's poses among spectators with the learned potential PET-MAD (75 atoms): 439 s on 16 vCPUs (Intel Xeon).", "r²SCAN+rVV10 single point on a slab in our DFT code, with a search for lower electronic states, 2 runs (73 to 75 atoms): 96 to 140 s each on 16 vCPUs (AMD EPYC, Intel Xeon).", "optB88-vdW single point on a slab in our DFT code, with a search for lower electronic states, 2 runs (73 to 75 atoms): 32 to 36 s each on 16 vCPUs (AMD EPYC).", "RPBE single point on a slab in our DFT code, with a search for lower electronic states, 2 runs (73 to 75 atoms): 22 to 24 s each on 16 vCPUs (AMD EPYC).", "rev-vdW-DF2 force constants of an adsorbate by finite differences in our DFT code (75 atoms): 105 s on 16 vCPUs (AMD EPYC)."]}